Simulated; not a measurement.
{"formula": "Cs2MgH4", "space_group": "Pnma", "property": "lattice thermal conductivity", "of": {"temperature_K": 300}, "method": {"name": "the phonons' Boltzmann equation with three-phonon, four-phonon and isotope scattering, and wave-like tunnelling between branches, on forces from r²SCAN", "program": "The DFT code, phono3py 4.13 and FourPhonon 1.3, with our own scripts for the force constants", "known_error": "In our tests near 300 K, some in PBEsol, crystals that were too anharmonic for this method or had imaginary modes came out at 0.3 to 4 times the measured value."}, "notes": ["An element's sites are numbered in the order in which the structure lists them.", "Wavevectors q are in the reciprocal axes of the conventional cell.", "The remaining notes are on the crystal's structure and ground state.", "The gap in r²SCAN is typically 20 to 30% too narrow, by our tests."], "caution": "Some of these results are doubtful; see the notes after them.", "values": {"conductivity_W_per_m_K": null}, "structure": {"cell": {"a": 8.62, "b": 6.563, "c": 11.546}, "sites": [["Cs", "4c", 0.0139, 0.25, 0.1944], ["Cs", "4c", 0.3417, 0.25, 0.9078], ["Mg", "4c", 0.2666, 0.25, 0.5808], ["H", "4c", 0.1929, 0.25, 0.43], ["H", "4c", 0.4804, 0.25, 0.5902], ["H", "8d", 0.1873, 0.02, 0.6509]], "relaxed_in": "r²SCAN", "starting_structure": "a measured one, of the deuterated compound, from the Crystallography Open Database"}, "ground_state": {"method": "r²SCAN", "program": "dft", "energy_above_hull_meV_per_atom": 6, "magnetic_order": "none"}, "notes_on_the_results": {"notes": ["The conductivity isn't settled, since at 300 K the calculated widths of its phonons are on average 16.2% of their frequencies, counting none as over 100%, and we trust this perturbation theory only up to 8%. Without four-phonon scattering, whose calculated rates are unsure once they are so high, the mean width would be 9.1%. The fitted force constants give no imaginary phonon.", "The solution itself came to 0.69 W/(m K), as a mean over directions. That and the figures below may be far off, and count as no values. In our tests, crystals that were too anharmonic mostly came out at 0.4 to 0.9 times their measured conductivities, but CuI at 4 times. The force constants were fitted to the forces in 50 randomly displaced supercells, with Born charges found by perturbation theory with r²SCAN.", "By direction, the solution came to 0.80 W/(m K) along a, 0.69 along b and 0.58 along c.", "The heat capacity is 1.21 MJ/(m³ K). In displacements as large as classical thermal motion's, the cubic forces are 26% of the harmonic ones. The strongest bonds set that figure, which says little of a loosely held atom. Over all the modes, most of which carry little heat, the phonons' widths are on average 16.2% of their frequencies, and would be 9.1% without four-phonon scattering. Four-phonon collisions make 28% of the scattering of those that carry the heat.", "Half of the heat is carried by phonons below 27 cm⁻¹, and nine tenths below 62, in a spectrum that reaches 1348 and whose widest gap runs from 757 to 1206. Half is carried by free paths of over 12 nm, in modes that hold 0.90% of the heat capacity. Half is carried by phonons that are faster than 1.5 km/s, and half by those that live longer than 8.0 ps. These medians follow whichever modes still carry the heat, so more scattering can raise them.", "By frequency, in steps of 20 cm⁻¹ from zero, the shares of the heat are 31, 45, 12, 4, 0, 0, 1, 1 and 1%, with 5% above 180. By branch, counted from the lowest at each wavevector, the first 6 carry 19, 25, 24, 4, 3 and 1%, and the other 78 together 25%.", "These are the 8 modes with the largest shares of the heat on this mesh of 175 wavevectors, each with its number of equivalent wavevectors, its frequency, speed and lifetime, and their joint share: branch 3 at q = (1/5, 0, 1/5), ×4, 27 cm⁻¹, 2.5 km/s, 18 ps, 6.2%; branch 3 at q = (1/5, 1/7, 0), ×4, 29 cm⁻¹, 2.5 km/s, 12 ps, 4.3%; branch 3 at q = (1/5, 0, 0), ×2, 22 cm⁻¹, 2.7 km/s, 14 ps, 3.5%; branch 3 at q = (0, 0, 1/5), ×2, 15 cm⁻¹, 2.6 km/s, 22 ps, 3.3%; branch 2 at q = (0, 1/7, 0), ×2, 12 cm⁻¹, 1.6 km/s, 36 ps, 3.0%; branch 1 at q = (1/5, 0, 0), ×2, 13 cm⁻¹, 1.5 km/s, 34 ps, 2.9%; branch 2 at q = (0, 1/7, 1/5), ×4, 15 cm⁻¹, 1.6 km/s, 21 ps, 2.6%; branch 2 at q = (1/5, 0, 0), ×2, 13 cm⁻¹, 1.6 km/s, 28 ps, 2.5%. The modes nearest Γ also stand for the longer waves that the mesh misses, so their shares, and those of the lowest frequencies, depend on the mesh. The four-phonon rates are sampled at random, so the lifetime and share of a mode that is scattered mostly that way can be far off.", "It would be 38% higher without four-phonon scattering, the same with one isotope of each element, and the same by relaxation times. Tunnelling between modes gives 37% of it, or 0.25 W/(m K), which is left out of the shares of the heat above. Our own correction for the longest sound waves, which phono3py's mesh samples poorly, gives 11% of the conductivity. In grains of 100 nm, whose walls scatter every phonon, it is 0.61 W/(m K), or 88% as much. That includes 0.25 W/(m K) of tunnelling, which was calculated again with the walls' scattering added to the modes' widths. Of the heat in those grains, tunnelling aside, half is carried below 28 cm⁻¹ and nine tenths below 67, and the lowest three branches carry 61%. With tunnelling, the conductivity within such a grain is 0.69 W/(m K) along a, 0.62 along b and 0.52 along c. Tunnelling isn't calculated again for the mean values without four-phonon scattering and with one isotope of each element, but is held at 0.25 W/(m K).", "By the fitted force constants, the lowest optical mode at Γ is 31 cm⁻¹, with 97% of its kinetic energy on Cs (72% on Cs2 and 25% on Cs1); and the lowest mode of the waves that double the cell, at q = (0, 0, 1/2), is 22 cm⁻¹, moving the atoms mostly along b, with 92% of its kinetic energy on Cs (46% on Cs2 and 45% on Cs1). Under 40 cm⁻¹ the fit can be off by tens of cm⁻¹, and can hide a weak instability. A mode can be low because its atoms are heavy, so these shares needn't show which atom is held most loosely.", "At 300 K its phonons are strongly damped. Heat then also shifts their frequencies, which is left out, and can change the value by a third or more. The widths and the four-phonon share may be too high, and the conductivity too low, since the crystal has stiff bonds, with phonons up to 1348 cm⁻¹, and where such bonds swing, as in a molecular ion, this method can overstate four-phonon scattering. Hydrogen's zero-point motion is large, and its effect on the force constants is left out. In our test, r²SCAN gave LiH 1.5 times its measured conductivity, and NaH 3 times a pressed pellet's.", "A separate calculation of its harmonic spectrum, by frozen waves, found no imaginary mode at its own wavevectors."]}, "run_times": {"this_property": ["Drawing of randomly displaced supercells: 3 s on 4 vCPUs (Intel Xeon).", "r²SCAN single point, 54 runs: from 8 s (84 atoms, 6 k-points) to 44 s (140 atoms, 6 k-points) on 16 vCPUs (AMD EPYC), summing to 16 min.", "r²SCAN DFPT permittivity and Born charges with their ground state (28 atoms, 18 k-points, further k-points of its own for the field's response): 26 s on 16 vCPUs (AMD EPYC).", "phono3py and FourPhonon, phonon Boltzmann transport with three-phonon scattering and randomly sampled four-phonon processes, after a fit of force constants to given forces (28 atoms, 175 three-phonon q-points): 5.3 min on 16 vCPUs (AMD EPYC).", "Together these used 5.9 vCPU-hours."]}}